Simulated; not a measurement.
{"formula": "AgInGeS4", "space_group": "I-4", "property": "Raman spectrum", "method": {"name": "harmonic modes at Γ, from force constants by displacements in r²SCAN+rVV10, and Born charges and Raman tensors by perturbation theory in r²SCAN, with Placzek's formula for a powder's areas at 532 nm and 300 K, off resonance", "program": "The DFT code, with our own scripts for the modes, their symmetries and their areas", "known_error": "In our tests on 40 insulators, half of 110 measured Raman lines were met within 1.4%, and nine in ten within 7%; the line of largest area was the one that is measured strongest in 8 of 10 crystals (whose spectra we took from memory), and no efficiency was set against a measured one."}, "notes": ["Strongest means of largest area. Widths aren't calculated, and a narrow line may stand taller.", "Only a few kinds of bond are examined in naming a mode's motion, so it may also stretch others.", "Stability away from Γ wasn't calculated.", "The remaining notes are on the crystal's structure and ground state.", "r²SCAN+rVV10 puts Cu's and Ag's filled d levels too high, so such a compound's gap is typically 0.6 to 1.1 eV too narrow, and can close."], "caution": "Some of these results are doubtful; see the notes after them.", "values": {"lines_allowed_by_symmetry": 13, "strongest_line_cm-1": 283, "strongest_line_percent_of_area": 50, "strongest_line_efficiency_1e-9_per_cm_per_sr": 2800, "total_efficiency_1e-9_per_cm_per_sr": 5500, "lines": [{"frequency_cm-1": 52, "symmetry": "E", "area_percent_of_strongest": 36, "kinetic_energy_and_motion": "Ag 53%, S 31%"}, {"frequency_cm-1": 65, "symmetry": "B", "area_percent_of_strongest": "<1", "kinetic_energy_and_motion": "Ag 59%, In 32%"}, {"frequency_cm-1": 106, "symmetry": "E", "area_percent_of_strongest": 12, "kinetic_energy_and_motion": "In 43%, S 25%, Ge 24%"}, {"frequency_cm-1": 168, "symmetry": "B", "area_percent_of_strongest": "<1", "kinetic_energy_and_motion": "Ge 54%, In 22%, S 19%"}, {"frequency_cm-1": 178, "symmetry": "B", "area_percent_of_strongest": 10, "kinetic_energy_and_motion": "S 78%"}, {"frequency_cm-1": 192, "symmetry": "A", "area_percent_of_strongest": 7, "kinetic_energy_and_motion": "S 100%"}, {"frequency_cm-1": 200, "symmetry": "E", "area_percent_of_strongest": 17, "kinetic_energy_and_motion": "S 69%"}, {"frequency_cm-1": 283, "symmetry": "A", "area_percent_of_strongest": 100, "kinetic_energy_and_motion": "S 100%"}, {"frequency_cm-1": 308, "symmetry": "E", "area_percent_of_strongest": "<1", "kinetic_energy_and_motion": "S 76%, In 16%"}, {"frequency_cm-1": 334, "symmetry": "B", "area_percent_of_strongest": 7, "kinetic_energy_and_motion": "S 89%"}, {"frequency_cm-1": 353, "symmetry": "B", "area_percent_of_strongest": "<1", "kinetic_energy_and_motion": "S 78%, Ge 22%; stretches Ge–S"}, {"frequency_cm-1": 366, "symmetry": "A", "area_percent_of_strongest": 6, "kinetic_energy_and_motion": "S 100%; stretches Ge–S"}, {"frequency_cm-1": 393, "symmetry": "E", "area_percent_of_strongest": "<1", "kinetic_energy_and_motion": "S 69%, Ge 30%; stretches Ge–S"}], "optical_modes_by_where_symmetry_allows_them": {"Raman": "3A", "Raman and infrared": "5B + 5E"}, "mean_electronic_permittivity": 5.75}, "structure": {"cell": {"a": 5.84, "c": 9.918}, "sites": [["Ag", "2a", 0, 0, 0], ["In", "2b", 0, 0, 0.5], ["Ge", "2c", 0, 0.5, 0.25], ["S", "8g", 0.232, 0.2601, 0.3579]], "relaxed_in": "r²SCAN+rVV10", "starting_structure": "a calculated one from the Alexandria database"}, "ground_state": {"method": "r²SCAN+rVV10", "program": "dft", "energy_above_hull_meV_per_atom": 4, "magnetic_order": "none"}, "notes_on_the_results": {"notes": ["In the vibration at 283 cm⁻¹, with the largest move of an atom taken as 0.1 Å, the first-order changes of length include +0.03 Å for Ge–S (2.22 Å long), +0.08 Å for In–S (2.48 Å long) and −0.08 Å for Ag–S (2.53 Å long).", "With a least direct gap of only 2.12 eV in r²SCAN+rVV10, the Raman strengths are rough, and in our test a gap of 1.2 eV gave ZnO the wrong strongest line. They grow fast as a gap narrows, so any error in the gap shows in them, and a laser of 2.33 eV that is near the real gap, or above it, gives other strengths, by resonance.", "Polar modes are given at their transverse frequencies, with only the Raman area that is scattered within about 15 cm⁻¹ of those. Their longitudinal and oblique waves scatter at other frequencies, up to 411 cm⁻¹, and are left out of the lines, the total and the shares."]}, "run_times": {"this_property": ["r²SCAN+rVV10 finite-difference Γ-point phonons with their ground state (7 atoms, 5×5×5 k-mesh): 76 s on 16 vCPUs (Intel Xeon).", "r²SCAN DFPT permittivity and Born charges with their ground state (7 atoms, 5×5×5 k-mesh, further k-points of its own for the field's response): 15 s on 16 vCPUs (AMD EPYC).", "r²SCAN DFPT Raman tensors and χ⁽²⁾ with their ground state (7 atoms, 4×4×4 k-mesh, 7×7×7 k-mesh for the density and further k-points of its own for the field's response): 2.8 min on 16 vCPUs (Intel Xeon).", "Together these used 68 vCPU-minutes."]}}